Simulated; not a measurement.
{"formula": "Rh2O3", "space_group": "Pbca", "property": "band gap under pressure", "method": {"name": "r²SCAN, from cells of slightly less and more volume with the shape and atoms relaxed, at 0 K", "program": "dft", "known_error": "In our tests of r²SCAN on nine mostly stiff crystals without moments, the gap's dE/d ln V was on average 1.0 eV from the measured one and its dE/dP 7 meV per GPa, though a soft crystal's error per GPa can be many times that."}, "caution": "The crystal's structure or ground state is in some doubt; see the notes after the results.", "structure": {"cell": {"a": 5.159, "b": 5.452, "c": 14.738}, "sites": [["Rh", "8c", 0.0008, 0.1795, 0.0758], ["Rh", "8c", 0.0008, 0.25, 0.8217], ["O", "8c", 0.1431, 0.1108, 0.2028], ["O", "8c", 0.1509, 0.6589, 0.5522], ["O", "8c", 0.1993, 0.533, 0.8756]], "relaxed_in": "r²SCAN", "starting_structure": "a calculated one from the Materials Project"}, "values": {"gap_slope_with_pressure_meV_per_GPa": 5.2, "gap_slope_with_log_volume_eV": -1.34, "least_direct_gap_slope_with_log_volume_eV": -1.24, "hydrostatic_bulk_modulus_GPa": 258}, "ground_state": {"method": "r²SCAN", "program": "dft", "energy_above_hull_meV_per_atom": 0, "band_gap_eV": 0.94, "magnetic_order": "none"}, "notes_on_the_results": {"notes": ["With 2% less and more volume (steps of 0.02 in ln V), and the shape and atoms relaxed, the pressure changes by +5.40 and −4.90 GPa, which is a bulk modulus of 258 GPa. Each 1% of volume changes a by 0.29%, b by 0.35% and c by 0.35%.", "The r²SCAN gap changes by +27 meV when squeezed and by −26 meV when stretched, so dE/d ln V is −1.34 eV and dE/dP is 5.2 meV per GPa.", "The least direct gap changes by +25 meV when squeezed and by −24 meV when stretched, so its dE/d ln V is −1.24 eV and its dE/dP is 4.8 meV per GPa.", "The remaining notes are on the crystal's structure and ground state.", "In our tests on compounds of Rh, Ir, Pd, Pt or Au with oxygen or a halogen, so narrow a gap in r²SCAN was typically 45 to 65% narrower than HSE06's, which may itself be too wide."]}, "run_times": {"this_property": ["r²SCAN relaxation in a fixed cell, 6 runs (40 atoms, 100 k-points): from 16 s (2 steps) to 1.8 min (4 steps) on 16 vCPUs, summing to 3.7 min.", "r²SCAN single point with band energies, 3 runs (40 atoms, 60 k-points, bands at 49 k-points): 14 to 24 s each on 16 vCPUs, summing to 57 s.", "Together these used 75 vCPU-minutes."]}}